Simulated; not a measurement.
{"formula": "LaCeMg2Hg4", "space_group": "R-3m", "property": "orbital make-up of the electronic states", "method": {"name": "r²SCAN, with Löwdin's projections of the states", "program": "our DFT code", "known_error": "In our tests on 61 crystals, our DFT code and VASP agreed within 0.05 eV on a centre and 1 point on a share nine times in ten, but another choice of orbitals often changes a share by 10 to 60% of itself, and typically moves a centre by 0.1 eV, or by 0.3 for an early metal's d and 0.7 for a metal's p."}, "notes": ["Our DFT code projects the states on free atoms' orbitals, made orthogonal by Löwdin's method, and our own script averages over energy, so counts and shares are approximate.", "A shell's centre is the mean energy of the middle 80% of its filled states, over all its element's atoms, and its marks are the means around their 10% and 90% points. Its count includes its share of the bonds, so a formally empty shell has one too.", "Energies are from the Fermi level, and states are counted down to −12 eV, or −17 for La 5d, Ce 5d and Hg 5d. A shell may have gaps between its marks, so its centre is a mean and needn't be a level. Weight in a distant band can pull a mark far out, and the centre too.", "Densities of states are of both spins, and are converged to about 5%, except beside narrow peaks and in dips. Those at the Fermi level are averaged over about 0.1 eV, so beside a steep edge they take in its tail.", "The d shells of La and Ce are wide enough to take in part of the neighbours' states, so their weight in the filled states and at the Fermi level can be too high.", "The f shell of La is empty in the free atom, so its count is mixed in from other states, and its weight in the filled states and at the Fermi level depends much on the projection.", "These states are calculated without spin–orbit coupling, which would split Ce 4f and Hg 5d.", "The remaining notes are on the crystal's structure and ground state.", "r²SCAN leaves the 4f electron of trivalent Ce at the Fermi level, which can make an insulator a metal. A partly filled 4f shell has several states in r²SCAN, and a calculation can end in one that is up to 0.1 eV per atom above the lowest.", "r²SCAN can give a metal moments that are too large, or that the real one lacks, and can choose the wrong order."], "caution": "Some of these results are doubtful; see the notes after them.", "values": {"filled_shells": {"La 5d": {"electrons_per_atom": 3.1, "centre_eV": -2.2, "lower_mark_eV": -6.6, "upper_mark_eV": -0.5}, "La 4f": {"electrons_per_atom": 0.2, "centre_eV": -1.69, "lower_mark_eV": -7.1, "upper_mark_eV": -0.2}, "Ce 5d": {"electrons_per_atom": 3.1, "centre_eV": -2.24, "lower_mark_eV": -6.6, "upper_mark_eV": -0.5}, "Ce 4f": {"electrons_per_atom": 1.2, "centre_eV": -0.59, "lower_mark_eV": -1.4, "upper_mark_eV": -0.3}, "Hg 5d": {"electrons_per_atom": 9.9, "centre_eV": -7.77, "lower_mark_eV": -8.1, "upper_mark_eV": -7.4}}, "states_at_the_fermi_level_per_eV_per_atom": 0.48, "mean_states_per_eV_per_atom_in_ranges_from_the_fermi_level": {"−1.5 to 0 eV": 0.62, "−0.3 to 0 eV": 0.38, "0 to 0.3 eV": 0.71, "0 to 1.5 eV": 1.33}, "shares_at_the_fermi_level_percent": {"Ce 4f": 19, "La 5d": 17, "Ce 5d": 16, "La 4f": 4, "Hg 5d": 2, "the rest": 43}, "states_at_the_fermi_level_per_eV_per_atom_of_its_element": {"La 5d": 0.64, "La 4f": 0.15, "Ce 5d": 0.6, "Ce 4f": 0.75, "Hg 5d": 0.015}}, "structure": {"cell": {"a": 5.201, "c": 25.519}, "sites": [["La", "3a", 0, 0, 0], ["Ce", "3b", 0, 0, 0.5], ["Mg", "6c", 0, 0, 0.2495], ["Hg", "6c", 0, 0, 0.1261], ["Hg", "6c", 0, 0, 0.3762]], "relaxed_in": "r²SCAN", "starting_structure": "a calculated one from the Alexandria database"}, "ground_state": {"method": "r²SCAN", "program": "our DFT code", "energy_above_hull_meV_per_atom": 0, "magnetic_order": "antiferromagnetic", "kind_of_order_is_decided_in_this_method": false}, "notes_on_the_results": {"notes": ["Within 1.5 eV of the Fermi level the density of states, per eV and atom and averaged over about 0.1 eV, is highest (3.12) at +1.35 eV. Within 1.5 eV of the Fermi level it is lowest (0.35) at −0.20 eV.", "The rest of the states lies in shells that aren't named, such as most elements' outer s, or in no orbital, as between the atoms. At the Fermi level it is so large that the named shells are a poor description. Most metals' empty p shells aren't projected on, so their neighbours' counts and shares take in part of that weight.", "The remaining notes are on the crystal's structure and ground state.", "The magnetic order is undecided, since the lowest states are too close to rank with confidence."]}, "run_times": {"this_property": ["Our DFT code, r²SCAN single point with density of states (16 atoms, 140 k-points, 832-point k-mesh for the density of states, spin-polarised): 77 s on 16 vCPUs (AMD EPYC)."]}}